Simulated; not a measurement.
{"formula": "Er3GaS6", "space_group": "Cmc2_1", "property": "infrared spectrum", "method": {"name": "r²SCAN, from the harmonic vibrations at Γ and the Born charges", "program": "our DFT code", "known_error": "In our tests of r²SCAN on 200 measured infrared and Raman lines of 41 crystals, half of the frequencies were within 1.6% and nine in ten within 7%, soft ones worst, but no intensity was compared with a measurement; none of those tests used our PAW files with 4f in the core."}, "notes": ["By symmetry, the optical modes are 13A2, seen in Raman spectra alone; and 16A1 + 12B1 + 16B2, seen in both Raman and infrared spectra.", "Only a few kinds of bond are examined in naming a mode's motion, so it may also stretch others.", "The lines are at their harmonic, transverse frequencies. Stability away from Γ wasn't calculated. Intensities are areas, averaged over directions and for a mole of the formula as it's written. A relative one has the largest as 100, and is null where symmetry forbids the line. Brackets give the direction of the field that is absorbed. Only the main shares of the kinetic energy are given.", "The remaining notes are on the crystal's structure and ground state.", "Er is calculated as trivalent, with its 4f electrons held in the core, so their moment and levels are left out. Its PAW file is pslibrary's, regenerated with an added f projector that was set by agreement with VASP.", "The gap in r²SCAN is usually too narrow, but the 4f levels that are left out, above all Pr's and Tb's, can really lie inside a wide gap, and make the real one narrower still."], "structure": {"cell": {"a": 10.581, "b": 13.147, "c": 6.39}, "sites": [["Er", "4a", 0, 0.0975, 0], ["Er", "8b", 0.1849, 0.4006, 0.09], ["Ga", "4a", 0, 0.2987, 0.6259], ["S", "4a", 0, 0.2826, 0.2739], ["S", "4a", 0, 0.4596, 0.7726], ["S", "8b", 0.1659, 0.232, 0.8067], ["S", "8b", 0.1628, 0.0311, 0.2936]], "relaxed_in": "r²SCAN", "starting_structure": "a measured one from the Crystallography Open Database"}, "values": {"infrared_active_lines": 44, "strongest_line_cm-1": 210, "its_intensity_km_per_mol": 774, "total_intensity_km_per_mol": 4067, "highest_polar_longitudinal_frequency_cm-1": 387, "lines": [{"frequency_cm-1": 69, "symmetry": "B1 (∥ a)", "relative_intensity": 0, "raman_active": true, "kinetic_energy": "Er 91%"}, {"frequency_cm-1": 69, "symmetry": "A2", "relative_intensity": null, "raman_active": true, "kinetic_energy": "Er 81%"}, {"frequency_cm-1": 70, "symmetry": "A1 (∥ c)", "relative_intensity": 0, "raman_active": true, "kinetic_energy": "Er 83%, S 16%"}, {"frequency_cm-1": 73, "symmetry": "B2 (∥ b)", "relative_intensity": 0, "raman_active": true, "kinetic_energy": "Er 89%"}, {"frequency_cm-1": 74, "symmetry": "A2", "relative_intensity": null, "raman_active": true, "kinetic_energy": "Er 90%"}, {"frequency_cm-1": 78, "symmetry": "B1 (∥ a)", "relative_intensity": 0, "raman_active": true, "kinetic_energy": "Er 87%"}, {"frequency_cm-1": 84, "symmetry": "A1 (∥ c)", "relative_intensity": 0, "raman_active": true, "kinetic_energy": "Er 91%"}, {"frequency_cm-1": 87, "symmetry": "A2", "relative_intensity": null, "raman_active": true, "kinetic_energy": "Er 72%, Ga 19%"}, {"frequency_cm-1": 90, "symmetry": "B2 (∥ b)", "relative_intensity": 0, "raman_active": true, "kinetic_energy": "Er 92%"}, {"frequency_cm-1": 91, "symmetry": "A1 (∥ c)", "relative_intensity": 0, "raman_active": true, "kinetic_energy": "Er 52%, Ga 34%"}, {"frequency_cm-1": 97, "symmetry": "A2", "relative_intensity": null, "raman_active": true, "kinetic_energy": "Er 89%"}, {"frequency_cm-1": 105, "symmetry": "B2 (∥ b)", "relative_intensity": 0, "raman_active": true, "kinetic_energy": "Er 57%, Ga 25%, S 18%"}, {"frequency_cm-1": 109, "symmetry": "B1 (∥ a)", "relative_intensity": 6, "raman_active": true, "kinetic_energy": "Ga 46%, Er 30%, S 24%"}, {"frequency_cm-1": 111, "symmetry": "B2 (∥ b)", "relative_intensity": 2, "raman_active": true, "kinetic_energy": "Er 68%, S 18%"}, {"frequency_cm-1": 114, "symmetry": "A1 (∥ c)", "relative_intensity": 9, "raman_active": true, "kinetic_energy": "S 38%, Ga 33%, Er 29%", "motion": "shifts GaS₄ groups"}, {"frequency_cm-1": 115, "symmetry": "A2", "relative_intensity": null, "raman_active": true, "kinetic_energy": "Er 36%, Ga 36%, S 28%"}, {"frequency_cm-1": 126, "symmetry": "B2 (∥ b)", "relative_intensity": 6, "raman_active": true, "kinetic_energy": "Ga 55%, Er 24%, S 20%"}, {"frequency_cm-1": 134, "symmetry": "A1 (∥ c)", "relative_intensity": 0, "raman_active": true, "kinetic_energy": "Er 77%, S 17%"}, {"frequency_cm-1": 144, "symmetry": "B1 (∥ a)", "relative_intensity": 3, "raman_active": true, "kinetic_energy": "Er 85%"}, {"frequency_cm-1": 150, "symmetry": "A1 (∥ c)", "relative_intensity": 0, "raman_active": true, "kinetic_energy": "Er 48%, Ga 32%, S 20%"}, {"frequency_cm-1": 163, "symmetry": "B2 (∥ b)", "relative_intensity": 3, "raman_active": true, "kinetic_energy": "Er 67%, S 18%, Ga 15%"}, {"frequency_cm-1": 173, "symmetry": "A1 (∥ c)", "relative_intensity": 3, "raman_active": true, "kinetic_energy": "S 86%", "motion": "stretches Er–S"}, {"frequency_cm-1": 176, "symmetry": "A2", "relative_intensity": null, "raman_active": true, "kinetic_energy": "S 93%", "motion": "stretches Er–S"}, {"frequency_cm-1": 177, "symmetry": "B1 (∥ a)", "relative_intensity": 30, "raman_active": true, "kinetic_energy": "S 94%", "motion": "stretches Er–S"}, {"frequency_cm-1": 197, "symmetry": "A1 (∥ c)", "relative_intensity": 14, "raman_active": true, "kinetic_energy": "S 82%, Er 17%", "motion": "stretches Er–S"}, {"frequency_cm-1": 202, "symmetry": "A2", "relative_intensity": null, "raman_active": true, "kinetic_energy": "S 93%", "motion": "turns GaS₄ groups"}, {"frequency_cm-1": 204, "symmetry": "B1 (∥ a)", "relative_intensity": 8, "raman_active": true, "kinetic_energy": "S 92%", "motion": "turns GaS₄ groups"}, {"frequency_cm-1": 210, "symmetry": "B2 (∥ b)", "relative_intensity": 100, "raman_active": true, "kinetic_energy": "S 78%, Er 18%", "motion": "stretches Er–S"}, {"frequency_cm-1": 215, "symmetry": "B1 (∥ a)", "relative_intensity": 3, "raman_active": true, "kinetic_energy": "S 93%", "motion": "stretches Er–S"}, {"frequency_cm-1": 220, "symmetry": "A1 (∥ c)", "relative_intensity": 28, "raman_active": true, "kinetic_energy": "S 87%", "motion": "stretches Er–S"}, {"frequency_cm-1": 221, "symmetry": "B1 (∥ a)", "relative_intensity": 77, "raman_active": true, "kinetic_energy": "S 87%", "motion": "stretches Er–S"}, {"frequency_cm-1": 224, "symmetry": "A2", "relative_intensity": null, "raman_active": true, "kinetic_energy": "S 88%", "motion": "stretches Er–S"}, {"frequency_cm-1": 228, "symmetry": "A2", "relative_intensity": null, "raman_active": true, "kinetic_energy": "S 98%", "motion": "turns GaS₄ groups"}, {"frequency_cm-1": 229, "symmetry": "B1 (∥ a)", "relative_intensity": 0, "raman_active": true, "kinetic_energy": "S 97%", "motion": "turns GaS₄ groups"}, {"frequency_cm-1": 230, "symmetry": "B2 (∥ b)", "relative_intensity": 1, "raman_active": true, "kinetic_energy": "S 97%", "motion": "stretches Er–S"}, {"frequency_cm-1": 233, "symmetry": "A1 (∥ c)", "relative_intensity": 57, "raman_active": true, "kinetic_energy": "S 87%", "motion": "stretches Er–S"}, {"frequency_cm-1": 235, "symmetry": "B2 (∥ b)", "relative_intensity": 17, "raman_active": true, "kinetic_energy": "S 87%", "motion": "bends GaS₄ groups"}, {"frequency_cm-1": 235, "symmetry": "A2", "relative_intensity": null, "raman_active": true, "kinetic_energy": "S 94%"}, {"frequency_cm-1": 245, "symmetry": "A1 (∥ c)", "relative_intensity": 12, "raman_active": true, "kinetic_energy": "S 83%", "motion": "bends GaS₄ groups"}, {"frequency_cm-1": 250, "symmetry": "B2 (∥ b)", "relative_intensity": 3, "raman_active": true, "kinetic_energy": "S 91%", "motion": "stretches Er–S"}, {"frequency_cm-1": 254, "symmetry": "A2", "relative_intensity": null, "raman_active": true, "kinetic_energy": "S 93%", "motion": "bends GaS₄ groups"}, {"frequency_cm-1": 255, "symmetry": "A1 (∥ c)", "relative_intensity": 11, "raman_active": true, "kinetic_energy": "S 90%", "motion": "stretches Er–S"}, {"frequency_cm-1": 255, "symmetry": "B1 (∥ a)", "relative_intensity": 19, "raman_active": true, "kinetic_energy": "S 90%", "motion": "stretches Er–S"}, {"frequency_cm-1": 260, "symmetry": "B2 (∥ b)", "relative_intensity": 0, "raman_active": true, "kinetic_energy": "S 91%", "motion": "stretches Er–S"}, {"frequency_cm-1": 286, "symmetry": "B2 (∥ b)", "relative_intensity": 2, "raman_active": true, "kinetic_energy": "S 89%", "motion": "stretches Er–S"}, {"frequency_cm-1": 292, "symmetry": "B1 (∥ a)", "relative_intensity": 4, "raman_active": true, "kinetic_energy": "S 89%", "motion": "stretches Er–S"}, {"frequency_cm-1": 325, "symmetry": "A1 (∥ c)", "relative_intensity": 11, "raman_active": true, "kinetic_energy": "S 89%", "motion": "stretches Er–S"}, {"frequency_cm-1": 327, "symmetry": "B2 (∥ b)", "relative_intensity": 19, "raman_active": true, "kinetic_energy": "S 84%, Ga 16%", "motion": "stretches Ga–S antisymmetrically"}, {"frequency_cm-1": 334, "symmetry": "A1 (∥ c)", "relative_intensity": 4, "raman_active": true, "kinetic_energy": "S 93%", "motion": "stretches Ga–S"}, {"frequency_cm-1": 334, "symmetry": "B2 (∥ b)", "relative_intensity": 0, "raman_active": true, "kinetic_energy": "S 92%", "motion": "stretches Ga–S"}, {"frequency_cm-1": 337, "symmetry": "A2", "relative_intensity": null, "raman_active": true, "kinetic_energy": "S 95%", "motion": "stretches Er–S"}, {"frequency_cm-1": 337, "symmetry": "A1 (∥ c)", "relative_intensity": 21, "raman_active": true, "kinetic_energy": "S 84%", "motion": "stretches Ga–S antisymmetrically"}, {"frequency_cm-1": 346, "symmetry": "B1 (∥ a)", "relative_intensity": 33, "raman_active": true, "kinetic_energy": "S 84%, Ga 15%", "motion": "stretches Ga–S antisymmetrically"}, {"frequency_cm-1": 350, "symmetry": "A2", "relative_intensity": null, "raman_active": true, "kinetic_energy": "S 79%, Ga 20%", "motion": "stretches Ga–S antisymmetrically"}, {"frequency_cm-1": 351, "symmetry": "B2 (∥ b)", "relative_intensity": 2, "raman_active": true, "kinetic_energy": "S 97%", "motion": "stretches Er–S"}, {"frequency_cm-1": 373, "symmetry": "A1 (∥ c)", "relative_intensity": 13, "raman_active": true, "kinetic_energy": "S 81%, Ga 19%", "motion": "stretches Ga–S antisymmetrically"}, {"frequency_cm-1": 378, "symmetry": "B2 (∥ b)", "relative_intensity": 2, "raman_active": true, "kinetic_energy": "S 81%, Ga 18%", "motion": "stretches Ga–S antisymmetrically"}]}, "ground_state": {"method": "r²SCAN", "program": "our DFT code", "energy_above_hull_meV_per_atom": 0, "magnetic_order_without_4f_moments": "none"}, "notes_on_the_results": {"notes": ["The Born charges, as means over directions and each element's atoms, are 3.76 for Er, 2.60 for Ga and −2.31 for S. A line's dipole needn't follow from the mean Born charges, since their principal values run from −3.03 to −1.86 for S."]}, "run_times": {"this_property": ["Our DFT code, r²SCAN DFPT Γ-point phonons, permittivity and Born charges with their ground state (20 atoms, 48 k-points, 288-point k-mesh for the field's response in a reduced basis): 9.4 min on 16 vCPUs (AMD EPYC)."]}}